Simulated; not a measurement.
{"formula": "VGe2", "space_group": "I4/mmm", "property": "electric field gradients and quadrupole couplings", "method": {"name": "r²SCAN", "program": "dft", "known_error": "In our tests on 74 crystals, 83 quadrupole couplings of various elements lay typically 10% from the measured ones, and within 25% four times in five, though small ones can be far off."}, "notes": ["The gradients are for atoms at rest. Vzz is the tensor's principal value of largest size. A coupling is the size of eQVzz/h, for the isotope's tabulated quadrupole moment Q (Stone, IAEA, INDC(NDS)-0833, 2021)."], "caution": "Some of these results are doubtful; see the notes after them.", "structure": {"cell": {"a": 3.259, "c": 8.178}, "sites": [["V", "2a", 0, 0, 0], ["Ge", "4e", 0, 0, 0.3392]], "relaxed_in": "r²SCAN", "starting_structure": "a calculated one from the Alexandria database"}, "values": {"sites": {"V": {"Vzz_1e21_V_per_m2": 0.26, "asymmetry": 0.0, "Vzz_axis": "along c (towards a neighbouring Ge)", "isotope": "51V", "quadrupole_coupling_size_MHz": 0.326, "highest_NQR_line_MHz": 0.07}, "Ge": {"Vzz_1e21_V_per_m2": 0.48, "asymmetry": 0.0, "isotope": "73Ge", "quadrupole_coupling_size_MHz": 2.28, "highest_NQR_line_MHz": 0.38}}}, "ground_state": {"method": "r²SCAN", "program": "dft", "energy_above_hull_meV_per_atom": 144, "magnetic_order": "none"}, "notes_on_the_results": {"notes": ["By Löwdin's projections, V's d orbitals hold 4.09 electrons, and dxy + dx²−y² − (dxz + dyz)/2 − dz² is +0.03, with z along the axis of Vzz. These counts move charge from anions to cations, so they compare only between sites with like neighbours, and to about 0.03 electron. A positive imbalance makes Vzz more positive, but uneven p orbitals, which aren't counted, often outweigh it.", "At Ge, a coarser mesh of k-points may change the gradient by up to a quarter, or by 0.04 × 10²¹ V/m² where it is small.", "The remaining notes are on the crystal's structure and ground state.", "Another structure of this formula, one from the Materials Project in space group P6_222, lies 50 meV per atom below the crystal."]}, "run_times": {"this_property": ["r²SCAN single point with electric field gradients (3 atoms, 23,328 k-points): 14 s on 16 vCPUs (AMD EPYC).", "r²SCAN single point with electric field gradients (3 atoms, 9,000 k-points): 19 s on 4 vCPUs (AMD EPYC).", "r²SCAN single point (3 atoms, 4,800 k-points): 10 s on 4 vCPUs (AMD EPYC).", "Together these used 5.7 vCPU-minutes."]}}